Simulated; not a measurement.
{"formula": "MnNiRuAl", "space_group": "F-43m", "property": "plasma frequency and Fermi velocity", "method": {"name": "r²SCAN", "program": "The DFT code and BoltzTraP2 26.3.1", "known_error": "In our tests on 28 metals, its plasma frequencies missed the measured ones by 13% in the median and were mostly too high, most of all in the magnets Fe and FeSn, at 1.7 and 2.6 times the measured."}, "notes": ["BoltzTraP2 interpolated the bands from 145 irreducible k-points. The sums over the Fermi surface are at 300 K, without spin–orbit coupling. The plasma frequency is Drude's, unscreened. All electrons are taken to have one mean free path λ, which isn't calculated. Correlations that make electrons heavier are left out.", "These are the figures of the magnetic order that is given, and can change much with that order.", "The remaining notes are on the crystal's structure and ground state.", "r²SCAN can give a metal moments that are too large, or that the real one lacks, and can choose the wrong order."], "values": {"plasma_frequency_eV": 1.9, "rms_fermi_velocity_1e5_m_per_s": 3.06, "resistivity_times_mean_free_path_1e-16_ohm_m2": 51.4, "spin_polarisation_of_current_percent": -9}, "structure": {"cell": {"a": 5.875}, "sites": [["Mn", "4a", 0, 0, 0], ["Ni", "4c", 0.25, 0.25, 0.25], ["Ru", "4d", 0.75, 0.75, 0.75], ["Al", "4b", 0.5, 0.5, 0.5]], "relaxed_in": "r²SCAN", "starting_structure": "a calculated one from the Open Quantum Materials Database"}, "ground_state": {"method": "r²SCAN", "program": "dft", "energy_above_hull_meV_per_atom": 41, "magnetic_order": "ferromagnetic"}, "notes_on_the_results": {"notes": ["The mean plasma frequency is 1.28 eV for the majority spin and 1.40 eV for the minority spin, which add in squares. In these sums the two spins have 0.14 and 0.04 states per eV and atom, with root-mean-square velocities of 2.35 and 4.69 × 10⁵ m/s. With one relaxation time, the current's spin polarisation is 9%, in favour of the minority spin."]}, "run_times": {"this_property": ["r²SCAN single point with band energies, 3 runs (4 atoms, 16×16×16 k-mesh, spin-polarised): from 19 s (bands at 56 k-points) to 35 s (bands at 320 k-points) on 4 vCPUs (AMD EPYC), summing to 74 s.", "BoltzTraP2, band interpolation and Boltzmann transport, 2 runs (4 atoms, 7 bands): 13 s (56 irreducible k-points) and 13 s (145 irreducible k-points) on 4 vCPUs (AMD EPYC).", "Together these used 6.7 vCPU-minutes."]}}